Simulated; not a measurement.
{"formula": "Ca5MgSe6", "space_group": "C2/m", "property": "spin–orbit splittings at the band edges", "method": {"name": "r²SCAN with spin–orbit coupling", "program": "dft", "known_error": "In our tests on 11 semiconductors with no atom heavier than tellurium, r²SCAN's split-off energies were typically 5% under the measured ones (in Carrier and Wei, arXiv:cond-mat/0403409), while its gaps are usually too narrow, and its spin splittings have had only one test against measurement (Sakano et al., arXiv:1205.3005)."}, "notes": ["The bands, and so the gap, were made self-consistent with spin–orbit coupling, with no atom moved.", "The crystal has an inversion, which with time reversal keeps every level twofold, so no band's spins are split.", "Coordinates of k are in the reciprocal axes of the conventional cell.", "The remaining notes are on the crystal's structure and ground state.", "The gap in r²SCAN+rVV10 is typically 20 to 30% too narrow, by our tests."], "structure": {"cell": {"a": 7.151, "b": 12.388, "c": 7.148, "beta": 109.49}, "sites": [["Ca", "2a", 0, 0, 0], ["Ca", "4g", 0, 0.3319, 0], ["Ca", "4h", 0, 0.1663, 0.5], ["Mg", "2d", 0, 0.5, 0.5], ["Se", "4i", 0.2591, 0, 0.7428], ["Se", "8j", 0.2426, 0.3386, 0.7437]], "relaxed_in": "r²SCAN+rVV10", "starting_structure": "a calculated one from the Alexandria database"}, "values": {"r²SCAN_gap_without_the_coupling_eV": 2.6, "r²SCAN_gap_with_the_coupling_eV": 2.47, "valence_top_at": "Γ", "conduction_bottom_at": "zone-boundary point k = (0.5, 0.5, −0.5)", "valence_split_off_energy_eV": 0.4, "valence_spin_splitting_meV": 0, "valence_spin_splitting_coefficient_α_eV_Å": 0, "conduction_spin_splitting_meV": 0, "conduction_spin_splitting_coefficient_α_eV_Å": 0}, "ground_state": {"method": "r²SCAN+rVV10", "program": "dft", "energy_above_hull_meV_per_atom": 19, "magnetic_order": "none"}, "notes_on_the_results": {"notes": ["Without the coupling, the valence edge at Γ has three levels within 9.9 meV. With it, the second pair of levels there lies 5.9 meV lower than the first, and the third 405 meV lower. That fits one threefold level which the crystal field has split, with a split-off energy of 402 meV, though the levels' orbitals weren't examined.", "Without the coupling, the conduction edge isn't a threefold level that lies clear of the other bands, so it gets no split-off energy."]}, "run_times": {"this_property": ["r²SCAN single point, 2 runs (12 atoms): 14 s (36 k-points) and 27 s (135 k-points) on 4 vCPUs (AMD EPYC).", "r²SCAN single point with band energies (12 atoms, 36 k-points, bands at 79 k-points): 9 s on 16 vCPUs (AMD EPYC).", "r²SCAN single point with band energies, 2 runs (12 atoms, 36 k-points): 18 s (bands at 8 k-points) and 19 s (bands at 33 k-points) on 4 vCPUs.", "r²SCAN+SOC single point with band energies (12 atoms, 36 k-points, with a search for the band edges over many further k-points): 18 s on 16 vCPUs (AMD EPYC).", "Together these used 12 vCPU-minutes."]}}